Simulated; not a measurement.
{"material": "amorphous Sn₇₉Ga₁₃In₈ oxide", "nominal_atomic_percent": {"Ga": 4.49, "In": 2.76, "O": 65.46, "Sn": 27.29}, "how_its_cells_were_made": "The learned potential PET-MAD-S 1.6 cooled 6 melts of about 100 atoms (starting temperature 3300 to 3700 K) at 73 to 81 K/ps, with its pressure corrected to DFT's, to 45% of their starting temperature, and then to 300 K in a few ps. VASP, in r²SCAN+rVV10 without spin, then relaxed each glass's atoms and volume at 0 K. Springs kept the hot anions from pairing. So fast a quench leaves more disorder than a real glass has, and the composition may really crystallise or unmix.", "cell": "Number 5 of 6. One cell's values scatter about the glass's.", "atoms_in_the_cell": {"Ga": 3, "In": 3, "O": 65, "Sn": 28}, "structure": {"method": "A learned potential's quench, last relaxed in r²SCAN+rVV10 by our DFT code.", "cubic_cell_side_angstrom": 10.666, "positions_angstrom": {"Ga": [[7.18, 1.33, 3.32], [1.41, 2.78, 3.84], [0.13, 9.6, 9.88]], "In": [[1.82, 10.39, 2.03], [6.94, 10.27, 9.8], [7.39, 2.36, 8.77]], "O": [[8.09, 1.29, 10.48], [6.47, 2.17, 1.74], [3.22, 2.34, 8.81], [7.26, 8.58, 6.75], [0.45, 6.57, 3.95], [0.59, 2.43, 2.16], [2.33, 3.74, 5.18], [0.55, 5.56, 1.47], [5.86, 3.35, 9.89], [5.21, 4.38, 5.06], [7.99, 5.51, 3.95], [2.75, 9.36, 10.54], [7.23, 5.95, 0.51], [8.05, 8.93, 0.53], [3.94, 10.5, 2.08], [3.84, 4.49, 7.5], [6.28, 5.97, 6.59], [5.33, 7.81, 1.49], [5.05, 6.16, 9.51], [0.49, 8.46, 8.23], [3.17, 10.03, 7.59], [10.02, 7.19, 6.1], [0.01, 7.98, 0.16], [2.86, 6.62, 0.9], [1.79, 9.05, 5.56], [4.65, 9.81, 4.89], [2.06, 6.36, 6.27], [0.19, 9.32, 2.92], [0.12, 2.92, 10.29], [7.03, 2.75, 4.55], [2.34, 4.25, 2.66], [8.8, 3.71, 1.75], [10.54, 4.02, 4.29], [8.87, 0.92, 2.64], [8.29, 4.0, 9.68], [3.72, 6.06, 3.91], [7.3, 0.45, 5.18], [8.67, 8.73, 4.05], [6.54, 0.67, 7.91], [1.04, 0.36, 9.08], [5.56, 8.73, 9.31], [8.87, 6.98, 2.07], [9.19, 10.01, 8.79], [9.87, 9.92, 6.16], [9.39, 2.18, 7.81], [10.47, 10.61, 0.81], [10.19, 5.84, 9.47], [5.01, 0.58, 10.27], [6.64, 3.3, 7.08], [5.99, 7.63, 4.0], [8.06, 7.33, 8.78], [3.9, 3.5, 0.76], [2.67, 8.41, 2.94], [5.82, 4.86, 2.21], [0.91, 4.11, 7.45], [4.31, 7.58, 6.89], [2.14, 4.62, 9.91], [1.43, 1.33, 6.5], [4.09, 1.67, 6.13], [2.66, 7.17, 9.06], [1.89, 0.89, 3.94], [9.15, 4.75, 6.69], [6.64, 10.08, 2.92], [2.5, 1.33, 0.61], [4.22, 2.19, 3.21]], "Sn": [[2.92, 0.1, 5.54], [7.34, 4.52, 5.63], [8.97, 9.61, 2.19], [4.13, 7.8, 10.47], [10.49, 0.61, 7.5], [10.65, 8.56, 4.72], [9.97, 3.98, 8.64], [2.33, 8.14, 7.34], [6.9, 9.22, 4.9], [6.09, 7.3, 8.01], [9.2, 8.41, 7.48], [6.08, 1.65, 6.16], [9.65, 1.88, 0.98], [4.56, 1.57, 1.31], [1.26, 6.42, 10.29], [9.72, 5.2, 2.84], [1.82, 3.3, 0.78], [8.83, 7.04, 10.62], [3.11, 0.37, 9.42], [4.15, 4.29, 9.49], [2.11, 6.45, 2.76], [2.6, 2.95, 7.0], [4.12, 5.81, 5.96], [7.04, 3.92, 0.73], [4.31, 4.12, 3.31], [6.81, 6.6, 2.46], [0.33, 5.3, 5.86], [4.63, 8.96, 3.03]]}}, "density": {"method": "The volume that VASP's r²SCAN+rVV10 gave after the learned potential's quench.", "known_error": "It was 4% from the measured density (root mean square) in 45 oxide glasses and dense films.", "g_per_cm3": 6.73}, "thermal_conductivity": {"method": "Calculated by the harmonic theory of Allen and Feldman, in r²SCAN+rVV10 without spin, by our plane-wave PAW DFT code. That relaxed the cell's atoms again at its volume, to 0.003 eV/Å, and found its force constants by perturbation theory, at 500 eV and Γ. They were interpolated to 4×4×4 wavevectors, with the long-ranged forces of the Born charges. A mode's diffusivity sums its couplings to the others by the heat flux, and we gave that sum's delta function a Gaussian's standard deviation of 1.1 meV, which is four spacings of the lower half of the modes. The modes have Bose–Einstein statistics, and the structure is frozen at every temperature. Anharmonicity, the long free paths of sound waves, any electrons' heat and a film's interfaces are left out.", "known_error": "It usually reads low, and it failed its check on films. For about 55 bulk oxide glasses at room temperature, it gave a median 0.8 of the measured value, and 0.65 to 1.1 for eight in ten. About a quarter of those were measured as diffusivities, which we multiplied by our own heat capacities. For 19 oxide and nitride films the median was 0.8 too, but that range was 0.5 to 1.6, and it predicted the changes between one laboratory's films no better than assuming none. In–Zn and In–Ga–Zn oxides read 0.45 to 0.75, and no oxide of Hf or Zr could be checked. Other temperatures are nearly unchecked, and the cold values can be much lower still, as Si₃N₄'s was at 100 K.", "at_300_k_w_per_m_k": 0.861, "along_x_y_and_z_at_300_k_w_per_m_k": [0.863, 0.831, 0.888], "by_temperature_w_per_m_k": {"100 K": 0.439, "150 K": 0.601, "200 K": 0.718, "250 K": 0.802, "300 K": 0.861, "400 K": 0.934, "500 K": 0.974, "600 K": 0.999}}, "dielectric_response": {"method": "Perturbation theory in r²SCAN+rVV10 by our DFT code, on a shifted 2×2×2 mesh, with the ions' part from the harmonic modes at Γ. One soft mode can dominate that part in a cell.", "known_error": "These weren't themselves checked against measurements. In 356 oxide cells both constants were a median 2% above those of a method in VASP, whose static constant erred by about 25% against measured oxides. That one was 1.6 to 1.8 times too high for five of nine films with much La or Zr, and only 0.4 to 0.6 of the four highest measured constants, those of Nb₂O₅, SrTa₂O₆, LaLuO₃ and a bismuth borate.", "electronic_dielectric_constant": 4.36, "static_dielectric_constant": 16.7, "mean_born_charges_e": {"Ga": 3.15, "In": 3.52, "O": -2.11, "Sn": 4.18}}, "run_times": ["r²SCAN+rVV10 relaxation, perturbation theory with a field and Allen–Feldman sums in our DFT code (99 atoms): 733 s on 16 vCPUs (AMD EPYC)."]}